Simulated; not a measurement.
{"formula": "ScMg2Ir2", "space_group": "Cmmm", "property": "relaxed structure and formation energy", "method": {"name": "r²SCAN", "program": "our DFT code", "known_error": "On alloys and other crystals with few anions or none in our tests, it missed measured formation enthalpies by 0.05 eV per atom and volumes by 1.5% on average. Its competing phases and elements may have used any of our builds. Put on one zero, their energies agreed within 0.13 meV per atom in nine of ten, but about one magnetic run in fifty ended in another state."}, "notes": ["A learned potential took the relaxation's first steps, and DFT finished it. No distortion of lower symmetry was looked for, except any that an order of spins or orbitals brings, so the crystal may be unstable against one.", "The values with spin–orbit coupling rest on a further run, with no atom moved. All the others leave it out. In our tests on six compounds, our DFT code and VASP differed by 0.01 eV per atom on average in the coupling's effect on the formation energy.", "The hull is built from a list of measured and predicted phases of these elements, in the same method. Most of those were relaxed by a learned potential and then loosely by DFT, which in a few left the potential's cell as it was.", "In our tests the cohesive energies of 22 transition metals missed by 0.4 eV per atom on average, and a compound carries its elements' errors in proportion.", "The states at the Fermi level are averaged over about 0.1 eV.", "The formation energy is relative to hcp Sc (ferromagnetic in r²SCAN, unlike the real metal; the moments lower that metal by about 40 meV per Sc atom), hcp Mg and fcc Ir.", "Our list of phases has no other structure of this formula, so none was compared."], "values": {"formation_energy_eV_per_atom": -0.586, "energy_above_hull_meV_per_atom": 93, "cohesive_energy_eV_per_atom": 4.93, "band_gap_eV": 0.0, "states_at_fermi_level_per_eV_per_atom": 0.29, "unenhanced_sommerfeld_coefficient_mJ_per_K2_per_mol_of_atoms": 0.69, "density_g_per_cm3": 8.85, "volume_Å3_per_atom": 17.94, "magnetic_order": "none", "formation_energy_with_spin_orbit_eV_per_atom": -0.566, "band_gap_with_spin_orbit_eV": 0.0, "states_at_fermi_level_with_spin_orbit_per_eV_per_atom": 0.31, "dimensions_of_bonding": 3, "is_polar": false, "nearest_neighbours_Å": {"Mg–Ir": 2.67, "Sc–Ir": 2.76}, "neighbours": {"Sc": "8 Ir at 2.76 Å, 4 Sc (2 at 3.12 and 2 at 3.15 Å) and 2 Mg at 3.13 Å", "Mg": "4 Ir at 2.67 Å, 6 Mg (2 at 3.12, 2 at 3.15 and 2 at 3.25 Å) and 1 Sc at 3.13 Å", "Ir": "4 Mg at 2.67 Å, 4 Sc at 2.76 Å and 4 Ir (2 at 3.12 and 2 at 3.15 Å)"}, "lowest_mixture_of_other_formulas": [{"formula": "Sc3MgIr4", "space_group": "R-3m", "share_of_atoms": 0.533, "formation_energy_eV_per_atom": -0.961, "structure_is_from": "Alexandria"}, {"formula": "Mg3Ir", "space_group": "P6_3cm", "share_of_atoms": 0.4, "formation_energy_eV_per_atom": -0.35, "structure_is_from": "the Materials Project"}, {"formula": "MgIr", "space_group": "Cmce", "share_of_atoms": 0.067, "formation_energy_eV_per_atom": -0.401, "structure_is_from": "the Materials Project"}], "energy_above_that_mixture_meV_per_atom": 93}, "structure": {"cell": {"a": 3.154, "b": 18.209, "c": 3.124}, "sites": [["Sc", "2a", 0, 0, 0], ["Mg", "4i", 0, 0.1719, 0], ["Ir", "4j", 0, 0.4099, 0.5]], "relaxed_in": "r²SCAN", "before_relaxation": {"source": "a calculated one from the Alexandria database", "space_group": "Cmmm", "cell": {"a": 3.16, "b": 18.377, "c": 3.144}, "sites": [["Sc", "2a", 0, 0, 0], ["Mg", "4i", 0, 0.1729, 0], ["Ir", "4j", 0, 0.41, 0.5]]}}, "notes_on_the_results": {"notes": ["No lower state came from starting with parallel spins."]}, "run_times": {"relaxation_and_ground_state": ["The learned potential PET-MAD, first guess at the structure, which DFT may not use (5 atoms): 13 s on 4 vCPUs (Intel Xeon).", "Our DFT code, r²SCAN single point, 5 runs (5 atoms): from 6 s (336 k-points, light settings) to 14 s (960 k-points) on 4 vCPUs (AMD EPYC), summing to 47 s.", "Our DFT code, r²SCAN relaxation (5 atoms, 384 k-points, 5 steps): 18 s on 4 vCPUs (AMD EPYC).", "Our DFT code, r²SCAN relaxation (5 atoms, 960 k-points, 4 steps): 12 s on 16 vCPUs (AMD EPYC).", "Our DFT code, r²SCAN single point with band energies (5 atoms, 560 k-points, bands at 418 k-points): 16 s on 4 vCPUs (AMD EPYC).", "Our DFT code, r²SCAN single point with density of states (5 atoms, 243 k-points, 1,944-point k-mesh for the density of states): 12 s on 4 vCPUs (AMD EPYC).", "Our DFT code, r²SCAN+SOC single point with density of states (5 atoms, 243 k-points, 1,944-point k-mesh for the density of states): 15 s on 16 vCPUs (AMD EPYC).", "Together these used 14 vCPU-minutes."]}}